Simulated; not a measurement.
{"material": "amorphous Ti₀.₇Sr₀.₃O₁.₂₄N₀.₃₁ on 4H-SiC", "family": "amorphous insulators on GaN and silicon carbide", "design": {"channel": "4H-SiC", "host": "Ti", "guest": "Sr", "share": 0.3, "nitrogen": 0.2}, "what": "one periodic stack of amorphous Ti₀.₇Sr₀.₃O₁.₂₄N₀.₃₁ and 4H-SiC(0001), with two interfaces", "formula": "Sr12Ti28C120H24N14O59Si120", "method": "Quenched from the melt with the learned potential PET-MAD, and partly relaxed in r²SCAN with the channel's inner planes held. The barriers use this stack's line-up, HSE06 edges for the channel, and dielectric-dependent PBE0 edges for the vibrating glass. The channel is two mirrored halves, whose backs are capped with hydrogen and face each other across a gap.", "check_against_measurements": {"summary": "Barriers for holes were compared with 18 photoemission values from three groups, mostly of simple oxides on GaN. A change of insulator within one group's values was 0.63 eV off, against 1.03 eV for predicting no change, but among the metal oxides alone it was hardly better than predicting no change. Barriers for electrons failed the same check (1.6 eV off, no better than no change), and oxynitrides, the interface's own dipole and the other properties are unchecked.", "properties": {"barrier for holes": {"bar": "missed, with an error in a change of 0.63 eV, where 0.5 was allowed and predicting no change gives 1.03", "least_change_taken_as_resolved": "0.65 eV"}}, "failed": {"barrier for electrons": "an error in a change of 1.63 eV, against a bar of 0.50 and 1.60 for predicting no change"}}, "known_limit": "Against 12 measured cases on GaN and SiC, ten of this method's conduction edges were within about 0.8 eV, as often high as low. MgO's was about 3 eV too low, and that of an oxide of Al and Ti 1.5 eV too high. So a change in the barrier for electrons between insulators was no better than predicting none.", "caveats": ["By our own rule, a cell is partly crystallised if its cations' strongest Bragg peak is over half a perfect crystal's. Glassy ones have 0.15 to 0.4 of it, and some lie between.", "The hybrid's gaps of these glasses can miss those of real films by about 2 eV either way. Silica's is 9.9 eV against a measured 8.9 (Afanas'ev and Stesmans, 2000), and MgO's barriers on GaN are 2.3 eV for holes and 0.1 for electrons, against a measured 1.2 and 2.8 (Supardan and colleagues, 2019)."], "quench_ps": 13.8, "partly_crystallised": false, "strongest_bragg_peak_of_the_cations": 0.204, "barriers_ev": {"electrons": 0.308, "holes": 0.816}, "r2scan_gap_at_one_k_point_ev": 1.407, "largest_force_left_ev_angstrom": 0.032, "structure_from_learned_potential": {"lattice_angstrom": [[9.228, 5.328, 0.0], [-9.228, 5.328, 0.0], [0.0, 0.0, 46.165]], "sites_fractional": [["Si", 0.9973, 0.5002, 0.5929], ["Si", 0.1671, 0.8356, 0.5938], ["Si", 0.0004, 0.0011, 0.5938], ["Si", 0.1705, 0.3392, 0.5969], ["Si", 0.3341, 0.6677, 0.593], ["Si", 0.3327, 0.1687, 0.5931], ["Si", 0.504, 0.5026, 0.5963], ["Si", 0.6667, 0.8365, 0.5941], ["Si", 0.5028, 0.0033, 0.5942], ["Si", 0.6664, 0.3353, 0.592], ["Si", 0.8337, 0.6724, 0.5941], ["Si", 0.8352, 0.1707, 0.5926], ["C", 0.1663, 0.6679, 0.5801], ["C", 0.3342, 0.0012, 0.5806], ["C", 0.1662, 0.1697, 0.5811], ["C", 0.3364, 0.5022, 0.5812], ["C", 0.5002, 0.8356, 0.5807], ["C", 0.4993, 0.3353, 0.5799], ["C", 0.6671, 0.67, 0.5806], ["C", 0.8342, 0.002, 0.58], ["C", 0.6676, 0.1687, 0.5792], ["C", 0.8328, 0.504, 0.5804], ["C", 0.0016, 0.8354, 0.5801], ["C", 0.0029, 0.3365, 0.5807], ["Si", 0.1666, 0.6668, 0.539], ["Si", 0.3335, 0.0001, 0.5392], ["Si", 0.1665, 0.1676, 0.5396], ["Si", 0.3339, 0.5, 0.5398], ["Si", 0.5002, 0.8336, 0.5392], ["Si", 0.4995, 0.3339, 0.5391], ["Si", 0.6664, 0.6671, 0.5395], ["Si", 0.8334, 0.0, 0.5391], ["Si", 0.6665, 0.1667, 0.5387], ["Si", 0.8332, 0.5009, 0.539], ["Si", 0.0002, 0.8336, 0.5391], ["Si", 0.0011, 0.3339, 0.5394], ["C", 0.1667, 0.5, 0.5256], ["C", 0.3333, 0.8333, 0.5256], ["C", 0.1667, 1.0, 0.5256], ["C", 0.3333, 0.3333, 0.5256], ["C", 0.5, 0.6667, 0.5256], ["C", 0.5, 0.1667, 0.5256], ["C", 0.6667, 0.5, 0.5256], ["C", 0.8333, 0.8333, 0.5256], ["C", 0.6667, 1.0, 0.5256], ["C", 0.8333, 0.3333, 0.5256], ["C", 0.0, 0.6667, 0.5256], ["C", 0.0, 0.1667, 0.5256], ["Si", 0.1667, 0.5, 0.4845], ["Si", 0.3333, 0.8333, 0.4845], ["Si", 0.1667, 1.0, 0.4845], ["Si", 0.3333, 0.3333, 0.4845], ["Si", 0.5, 0.6667, 0.4845], ["Si", 0.5, 0.1667, 0.4845], ["Si", 0.6667, 0.5, 0.4845], ["Si", 0.8333, 0.8333, 0.4845], ["Si", 0.6667, 1.0, 0.4845], ["Si", 0.8333, 0.3333, 0.4845], ["Si", 0.0, 0.6667, 0.4845], ["Si", 0.0, 0.1667, 0.4845], ["C", 0.1667, 0.6667, 0.4709], ["C", 0.3333, 0.0, 0.4709], ["C", 0.1667, 0.1667, 0.4709], ["C", 0.3333, 0.5, 0.4709], ["C", 0.5, 0.8333, 0.4709], ["C", 0.5, 0.3333, 0.4709], ["C", 0.6667, 0.6667, 0.4709], ["C", 0.8333, 0.0, 0.4709], ["C", 0.6667, 0.1667, 0.4709], ["C", 0.8333, 0.5, 0.4709], ["C", 0.0, 0.8333, 0.4709], ["C", 0.0, 0.3333, 0.4709], ["Si", 0.1667, 0.6667, 0.43], ["Si", 0.3333, 0.0, 0.43], ["Si", 0.1667, 0.1667, 0.43], ["Si", 0.3333, 0.5, 0.43], ["Si", 0.5, 0.8333, 0.43], ["Si", 0.5, 0.3333, 0.43], ["Si", 0.6667, 0.6667, 0.43], ["Si", 0.8333, 0.0, 0.43], ["Si", 0.6667, 0.1667, 0.43], ["Si", 0.8333, 0.5, 0.43], ["Si", 0.0, 0.8333, 0.43], ["Si", 0.0, 0.3333, 0.43], ["C", 1.0, 0.5, 0.4165], ["C", 0.1667, 0.8333, 0.4165], ["C", 0.0, 0.0, 0.4165], ["C", 0.1667, 0.3333, 0.4165], ["C", 0.3333, 0.6667, 0.4165], ["C", 0.3333, 0.1667, 0.4165], ["C", 0.5, 0.5, 0.4165], ["C", 0.6667, 0.8333, 0.4165], ["C", 0.5, 1.0, 0.4165], ["C", 0.6667, 0.3333, 0.4165], ["C", 0.8333, 0.6667, 0.4165], ["C", 0.8333, 0.1667, 0.4165], ["Si", 1.0, 0.5, 0.3755], ["Si", 0.1667, 0.8333, 0.3755], ["Si", 0.0, 0.0, 0.3755], ["Si", 0.1667, 0.3333, 0.3755], ["Si", 0.3333, 0.6667, 0.3755], ["Si", 0.3333, 0.1667, 0.3755], ["Si", 0.5, 0.5, 0.3755], ["Si", 0.6667, 0.8333, 0.3755], ["Si", 0.5, 1.0, 0.3755], ["Si", 0.6667, 0.3333, 0.3755], ["Si", 0.8333, 0.6667, 0.3755], ["Si", 0.8333, 0.1667, 0.3755], ["C", 0.1667, 0.6667, 0.3618], ["C", 0.3333, 0.0, 0.3618], ["C", 0.1667, 0.1667, 0.3618], ["C", 0.3333, 0.5, 0.3618], ["C", 0.5, 0.8333, 0.3618], ["C", 0.5, 0.3333, 0.3618], ["C", 0.6667, 0.6667, 0.3618], ["C", 0.8333, 0.0, 0.3618], ["C", 0.6667, 0.1667, 0.3618], ["C", 0.8333, 0.5, 0.3618], ["C", 0.0, 0.8333, 0.3618], ["C", 0.0, 0.3333, 0.3618], ["H", 0.1667, 0.6667, 0.3386], ["H", 0.3333, 0.0, 0.3386], ["H", 0.1667, 0.1667, 0.3386], ["H", 0.3333, 0.5, 0.3386], ["H", 0.5, 0.8333, 0.3386], ["H", 0.5, 0.3333, 0.3386], ["H", 0.6667, 0.6667, 0.3386], ["H", 0.8333, 0.0, 0.3386], ["H", 0.6667, 0.1667, 0.3386], ["H", 0.8333, 0.5, 0.3386], ["H", 0.0, 0.8333, 0.3386], ["H", 0.0, 0.3333, 0.3386], ["Si", 0.9961, 0.5058, 0.9993], ["Si", 0.1645, 0.8341, 0.0017], ["Si", 0.0006, 0.0004, 0.0011], ["Si", 0.1658, 0.3343, 0.0006], ["Si", 0.3308, 0.6691, 0.9999], ["Si", 0.3322, 0.1701, 0.0021], ["Si", 0.4971, 0.5009, 0.0011], ["Si", 0.6621, 0.8324, 0.0], ["Si", 0.4982, 0.9989, 0.9993], ["Si", 0.6634, 0.334, 0.9984], ["Si", 0.8298, 0.6662, 0.0004], ["Si", 0.8299, 0.1627, 0.9987], ["C", 0.1646, 0.6674, 0.0139], ["C", 0.3326, 0.0012, 0.0136], ["C", 0.1649, 0.1684, 0.0149], ["C", 0.3308, 0.5023, 0.0139], ["C", 0.4975, 0.8337, 0.0141], ["C", 0.4992, 0.3349, 0.0142], ["C", 0.6647, 0.6677, 0.0137], ["C", 0.8314, 0.9983, 0.0133], ["C", 0.6648, 0.1668, 0.0123], ["C", 0.8295, 0.4996, 0.0136], ["C", 0.9973, 0.8318, 0.0142], ["C", 0.9965, 0.3349, 0.0116], ["Si", 0.1662, 0.6665, 0.0547], ["Si", 0.3336, 0.0002, 0.0547], ["Si", 0.1665, 0.1672, 0.0551], ["Si", 0.333, 0.5006, 0.0547], ["Si", 0.4997, 0.8335, 0.0546], ["Si", 0.5003, 0.3338, 0.0547], ["Si", 0.6665, 0.667, 0.0546], ["Si", 0.8327, 0.9996, 0.0544], ["Si", 0.6664, 0.1668, 0.0538], ["Si", 0.8326, 0.4996, 0.0544], ["Si", 0.9993, 0.8327, 0.0549], ["Si", 0.999, 0.3336, 0.0538], ["C", 0.1667, 0.5, 0.0681], ["C", 0.3333, 0.8333, 0.0681], ["C", 0.1667, 1.0, 0.0681], ["C", 0.3333, 0.3333, 0.0681], ["C", 0.5, 0.6667, 0.0681], ["C", 0.5, 0.1667, 0.0681], ["C", 0.6667, 0.5, 0.0681], ["C", 0.8333, 0.8333, 0.0681], ["C", 0.6667, 1.0, 0.0681], ["C", 0.8333, 0.3333, 0.0681], ["C", 0.0, 0.6667, 0.0681], ["C", 0.0, 0.1667, 0.0681], ["Si", 0.1667, 0.5, 0.1091], ["Si", 0.3333, 0.8333, 0.1091], ["Si", 0.1667, 1.0, 0.1091], ["Si", 0.3333, 0.3333, 0.1091], ["Si", 0.5, 0.6667, 0.1091], ["Si", 0.5, 0.1667, 0.1091], ["Si", 0.6667, 0.5, 0.1091], ["Si", 0.8333, 0.8333, 0.1091], ["Si", 0.6667, 1.0, 0.1091], ["Si", 0.8333, 0.3333, 0.1091], ["Si", 0.0, 0.6667, 0.1091], ["Si", 0.0, 0.1667, 0.1091], ["C", 0.1667, 0.6667, 0.1227], ["C", 0.3333, 0.0, 0.1227], ["C", 0.1667, 0.1667, 0.1227], ["C", 0.3333, 0.5, 0.1227], ["C", 0.5, 0.8333, 0.1227], ["C", 0.5, 0.3333, 0.1227], ["C", 0.6667, 0.6667, 0.1227], ["C", 0.8333, 0.0, 0.1227], ["C", 0.6667, 0.1667, 0.1227], ["C", 0.8333, 0.5, 0.1227], ["C", 0.0, 0.8333, 0.1227], ["C", 0.0, 0.3333, 0.1227], ["Si", 0.1667, 0.6667, 0.1636], ["Si", 0.3333, 0.0, 0.1636], ["Si", 0.1667, 0.1667, 0.1636], ["Si", 0.3333, 0.5, 0.1636], ["Si", 0.5, 0.8333, 0.1636], ["Si", 0.5, 0.3333, 0.1636], ["Si", 0.6667, 0.6667, 0.1636], ["Si", 0.8333, 0.0, 0.1636], ["Si", 0.6667, 0.1667, 0.1636], ["Si", 0.8333, 0.5, 0.1636], ["Si", 0.0, 0.8333, 0.1636], ["Si", 0.0, 0.3333, 0.1636], ["C", 1.0, 0.5, 0.1771], ["C", 0.1667, 0.8333, 0.1771], ["C", 0.0, 0.0, 0.1771], ["C", 0.1667, 0.3333, 0.1771], ["C", 0.3333, 0.6667, 0.1771], ["C", 0.3333, 0.1667, 0.1771], ["C", 0.5, 0.5, 0.1771], ["C", 0.6667, 0.8333, 0.1771], ["C", 0.5, 1.0, 0.1771], ["C", 0.6667, 0.3333, 0.1771], ["C", 0.8333, 0.6667, 0.1771], ["C", 0.8333, 0.1667, 0.1771], ["Si", 1.0, 0.5, 0.2182], ["Si", 0.1667, 0.8333, 0.2182], ["Si", 0.0, 0.0, 0.2182], ["Si", 0.1667, 0.3333, 0.2182], ["Si", 0.3333, 0.6667, 0.2182], ["Si", 0.3333, 0.1667, 0.2182], ["Si", 0.5, 0.5, 0.2182], ["Si", 0.6667, 0.8333, 0.2182], ["Si", 0.5, 1.0, 0.2182], ["Si", 0.6667, 0.3333, 0.2182], ["Si", 0.8333, 0.6667, 0.2182], ["Si", 0.8333, 0.1667, 0.2182], ["C", 0.1667, 0.6667, 0.2318], ["C", 0.3333, 0.0, 0.2318], ["C", 0.1667, 0.1667, 0.2318], ["C", 0.3333, 0.5, 0.2318], ["C", 0.5, 0.8333, 0.2318], ["C", 0.5, 0.3333, 0.2318], ["C", 0.6667, 0.6667, 0.2318], ["C", 0.8333, 0.0, 0.2318], ["C", 0.6667, 0.1667, 0.2318], ["C", 0.8333, 0.5, 0.2318], ["C", 0.0, 0.8333, 0.2318], ["C", 0.0, 0.3333, 0.2318], ["H", 0.1667, 0.6667, 0.255], ["H", 0.3333, 0.0, 0.255], ["H", 0.1667, 0.1667, 0.255], ["H", 0.3333, 0.5, 0.255], ["H", 0.5, 0.8333, 0.255], ["H", 0.5, 0.3333, 0.255], ["H", 0.6667, 0.6667, 0.255], ["H", 0.8333, 0.0, 0.255], ["H", 0.6667, 0.1667, 0.255], ["H", 0.8333, 0.5, 0.255], ["H", 0.0, 0.8333, 0.255], ["H", 0.0, 0.3333, 0.255], ["Ti", 0.6867, 0.0049, 0.9365], ["Ti", 0.1481, 0.8624, 0.8871], ["O", 0.9975, 0.5099, 0.6291], ["O", 0.0124, 0.7335, 0.8619], ["Ti", 0.5145, 0.1761, 0.9182], ["O", 0.5179, 0.5056, 0.631], ["O", 0.2399, 0.405, 0.7822], ["O", 0.3668, 0.8076, 0.7604], ["Ti", 0.9919, 0.6787, 0.9381], ["Ti", 0.1866, 0.6918, 0.7761], ["Ti", 0.9282, 0.3774, 0.7744], ["O", 0.0603, 0.5145, 0.8008], ["Ti", 0.9216, 0.1503, 0.7141], ["Sr", 0.2684, 0.2926, 0.8685], ["Ti", 0.6565, 0.1855, 0.706], ["N", 0.5617, 0.9905, 0.8429], ["N", 0.3318, 0.7083, 0.8118], ["O", 0.6205, 0.6514, 0.9153], ["Ti", 0.5035, 0.1777, 0.6451], ["O", 0.41, 0.5228, 0.8398], ["O", 0.6512, 0.9007, 0.7905], ["O", 0.6451, 0.827, 0.9643], ["O", 0.4059, 0.0312, 0.805], ["O", 0.4842, 0.8231, 0.9185], ["Sr", 0.4899, 0.6531, 0.7631], ["O", 0.4782, 0.2911, 0.8325], ["O", 0.0519, 0.0146, 0.8686], ["O", 0.6982, 0.6199, 0.8539], ["O", 0.1801, 0.1659, 0.92], ["N", 0.6562, 0.3517, 0.9618], ["O", 0.0258, 0.8696, 0.9186], ["O", 0.9639, 0.2436, 0.753], ["Ti", 0.0012, 0.5092, 0.7094], ["O", 0.5205, 0.1379, 0.7343], ["O", 0.2788, 0.9686, 0.8593], ["O", 0.6089, 0.0027, 0.6892], ["O", 0.8293, 0.1717, 0.6281], ["N", 0.4925, 0.5051, 0.9639], ["O", 0.9989, 0.5354, 0.9639], ["Ti", 0.685, 0.863, 0.7028], ["O", 0.0986, 0.7943, 0.7745], ["Ti", 0.3714, 0.1922, 0.7152], ["Sr", 0.5495, 0.2715, 0.7791], ["Sr", 0.1159, 0.9347, 0.8158], ["N", 0.7893, 0.9682, 0.7353], ["N", 0.8653, 0.3068, 0.7035], ["O", 0.5249, 0.1936, 0.8812], ["Ti", 0.1572, 0.659, 0.6444], ["O", 0.6613, 0.3325, 0.6277], ["O", 0.3213, 0.6691, 0.6293], ["Ti", 0.5023, 0.6657, 0.9381], ["Ti", 0.9818, 0.0514, 0.9004], ["O", 0.9953, 0.2185, 0.8929], ["N", 0.5527, 0.2385, 0.6827], ["Ti", 0.3316, 0.352, 0.9405], ["O", 0.4844, 0.3444, 0.9193], ["O", 0.094, 0.5489, 0.7451], ["O", 0.3766, 0.3386, 0.6948], ["Ti", 0.8306, 0.5802, 0.8711], ["Ti", 0.1458, 0.221, 0.7595], ["Sr", 0.3846, 0.5398, 0.6678], ["Ti", 0.6567, 0.493, 0.9405], ["O", 0.3256, 0.1741, 0.9663], ["O", 0.5878, 0.5243, 0.7912], ["N", 0.1509, 0.7087, 0.9143], ["O", 0.7819, 0.9566, 0.9093], ["N", 0.0115, 0.0592, 0.7823], ["O", 0.8342, 0.6888, 0.6299], ["Ti", 0.4644, 0.0905, 0.8445], ["O", 0.8181, 0.2046, 0.7969], ["O", 0.6699, 0.1423, 0.9186], ["O", 0.1638, 0.8372, 0.9654], ["O", 0.2425, 0.0148, 0.7022], ["N", 0.6716, 0.8531, 0.6323], ["O", 0.1797, 0.3472, 0.6317], ["Ti", 0.8339, 0.0531, 0.7753], ["O", 0.8223, 0.1389, 0.9635], ["O", 0.8335, 0.5571, 0.9137], ["O", 0.995, 0.9868, 0.6293], ["O", 0.324, 0.2194, 0.7538], ["Sr", 0.7157, 0.5089, 0.6688], ["N", 0.5206, 0.0201, 0.632], ["Ti", 0.1775, 0.0214, 0.943], ["O", 0.797, 0.4095, 0.7618], ["Sr", 0.3598, 0.8609, 0.7112], ["O", 0.9214, 0.6144, 0.7052], ["N", 0.3238, 0.9964, 0.9199], ["O", 0.0234, 0.0019, 0.9664], ["Sr", 0.856, 0.2313, 0.8488], ["O", 0.8497, 0.0285, 0.6759], ["Sr", 0.993, 0.8647, 0.73], ["Ti", 0.2271, 0.4951, 0.8159], ["O", 0.1695, 0.6212, 0.6827], ["O", 0.8131, 0.4265, 0.8571], ["Sr", 0.1545, 0.1599, 0.6641], ["O", 0.3255, 0.4864, 0.9181], ["N", 0.0945, 0.1636, 0.7186], ["O", 0.1767, 0.3366, 0.9652], ["O", 0.3373, 0.1642, 0.6291], ["Sr", 0.0638, 0.4157, 0.926], ["Ti", 0.3276, 0.832, 0.936], ["Ti", 0.8275, 0.8421, 0.6507], ["O", 0.3294, 0.6789, 0.9643], ["Sr", 0.5693, 0.771, 0.8684], ["O", 0.5001, 0.7221, 0.7107], ["Ti", 0.4802, 0.8982, 0.8048], ["Ti", 0.5526, 0.4876, 0.8279], ["N", 0.7714, 0.7603, 0.6869], ["Ti", 0.6924, 0.024, 0.6492], ["O", 0.1659, 0.8232, 0.6301], ["O", 0.8283, 0.6624, 0.9646], ["O", 0.1219, 0.3724, 0.8436], ["O", 0.4942, 0.9866, 0.9638]]}, "structure_after_r2scan": {"lattice_angstrom": [[9.228, 5.328, 0.0], [-9.228, 5.328, 0.0], [0.0, 0.0, 46.165]], "sites_fractional": [["Si", 0.9977, 0.4988, 0.5928], ["Si", 0.1673, 0.8337, 0.5936], ["Si", 0.0007, 0.9991, 0.5932], ["Si", 0.1708, 0.3369, 0.5965], ["Si", 0.3337, 0.6656, 0.5929], ["Si", 0.3335, 0.1673, 0.5929], ["Si", 0.5044, 0.5017, 0.5958], ["Si", 0.6672, 0.835, 0.5937], ["Si", 0.5035, 0.002, 0.594], ["Si", 0.6659, 0.3332, 0.5919], ["Si", 0.834, 0.6706, 0.5935], ["Si", 0.8356, 0.1692, 0.5925], ["C", 0.1665, 0.6664, 0.5798], ["C", 0.3345, 0.9998, 0.5805], ["C", 0.1668, 0.1681, 0.5809], ["C", 0.3364, 0.5009, 0.5809], ["C", 0.4999, 0.8338, 0.5805], ["C", 0.4996, 0.3341, 0.5797], ["C", 0.6677, 0.6688, 0.5802], ["C", 0.8347, 0.0011, 0.5798], ["C", 0.6683, 0.1678, 0.5791], ["C", 0.8329, 0.502, 0.5803], ["C", 0.0022, 0.8338, 0.5798], ["C", 0.0032, 0.3353, 0.5806], ["Si", 0.1665, 0.6665, 0.539], ["Si", 0.3335, 0.9997, 0.5393], ["Si", 0.1666, 0.1673, 0.5396], ["Si", 0.3339, 0.4997, 0.5398], ["Si", 0.5001, 0.8333, 0.5392], ["Si", 0.4995, 0.3337, 0.5391], ["Si", 0.6664, 0.667, 0.5394], ["Si", 0.8335, 0.9999, 0.5391], ["Si", 0.6665, 0.1665, 0.5388], ["Si", 0.8331, 0.5004, 0.539], ["Si", 0.0004, 0.8333, 0.539], ["Si", 0.0011, 0.3337, 0.5394], ["C", 0.1667, 0.5, 0.5256], ["C", 0.3333, 0.8333, 0.5256], ["C", 0.1667, 1.0, 0.5256], ["C", 0.3333, 0.3333, 0.5256], ["C", 0.5, 0.6667, 0.5256], ["C", 0.5, 0.1667, 0.5256], ["C", 0.6667, 0.5, 0.5256], ["C", 0.8333, 0.8333, 0.5256], ["C", 0.6667, 1.0, 0.5256], ["C", 0.8333, 0.3333, 0.5256], ["C", 0.0, 0.6667, 0.5256], ["C", 0.0, 0.1667, 0.5256], ["Si", 0.1667, 0.5, 0.4845], ["Si", 0.3333, 0.8333, 0.4845], ["Si", 0.1667, 1.0, 0.4845], ["Si", 0.3333, 0.3333, 0.4845], ["Si", 0.5, 0.6667, 0.4845], ["Si", 0.5, 0.1667, 0.4845], ["Si", 0.6667, 0.5, 0.4845], ["Si", 0.8333, 0.8333, 0.4845], ["Si", 0.6667, 1.0, 0.4845], ["Si", 0.8333, 0.3333, 0.4845], ["Si", 0.0, 0.6667, 0.4845], ["Si", 0.0, 0.1667, 0.4845], ["C", 0.1667, 0.6667, 0.4709], ["C", 0.3333, 0.0, 0.4709], ["C", 0.1667, 0.1667, 0.4709], ["C", 0.3333, 0.5, 0.4709], ["C", 0.5, 0.8333, 0.4709], ["C", 0.5, 0.3333, 0.4709], ["C", 0.6667, 0.6667, 0.4709], ["C", 0.8333, 0.0, 0.4709], ["C", 0.6667, 0.1667, 0.4709], ["C", 0.8333, 0.5, 0.4709], ["C", 0.0, 0.8333, 0.4709], ["C", 0.0, 0.3333, 0.4709], ["Si", 0.1667, 0.6667, 0.43], ["Si", 0.3333, 0.0, 0.43], ["Si", 0.1667, 0.1667, 0.43], ["Si", 0.3333, 0.5, 0.43], ["Si", 0.5, 0.8333, 0.43], ["Si", 0.5, 0.3333, 0.43], ["Si", 0.6667, 0.6667, 0.43], ["Si", 0.8333, 0.0, 0.43], ["Si", 0.6667, 0.1667, 0.43], ["Si", 0.8333, 0.5, 0.43], ["Si", 0.0, 0.8333, 0.43], ["Si", 0.0, 0.3333, 0.43], ["C", 1.0, 0.5, 0.4165], ["C", 0.1667, 0.8333, 0.4165], ["C", 0.0, 0.0, 0.4165], ["C", 0.1667, 0.3333, 0.4165], ["C", 0.3333, 0.6667, 0.4165], ["C", 0.3333, 0.1667, 0.4165], ["C", 0.5, 0.5, 0.4165], ["C", 0.6667, 0.8333, 0.4165], ["C", 0.5, 1.0, 0.4165], ["C", 0.6667, 0.3333, 0.4165], ["C", 0.8333, 0.6667, 0.4165], ["C", 0.8333, 0.1667, 0.4165], ["Si", 1.0, 0.5, 0.3755], ["Si", 0.1667, 0.8333, 0.3755], ["Si", 0.0, 0.0, 0.3755], ["Si", 0.1667, 0.3333, 0.3755], ["Si", 0.3333, 0.6667, 0.3755], ["Si", 0.3333, 0.1667, 0.3755], ["Si", 0.5, 0.5, 0.3755], ["Si", 0.6667, 0.8333, 0.3755], ["Si", 0.5, 1.0, 0.3755], ["Si", 0.6667, 0.3333, 0.3755], ["Si", 0.8333, 0.6667, 0.3755], ["Si", 0.8333, 0.1667, 0.3755], ["C", 0.1667, 0.6667, 0.3618], ["C", 0.3333, 0.0, 0.3618], ["C", 0.1667, 0.1667, 0.3618], ["C", 0.3333, 0.5, 0.3618], ["C", 0.5, 0.8333, 0.3618], ["C", 0.5, 0.3333, 0.3618], ["C", 0.6667, 0.6667, 0.3618], ["C", 0.8333, 0.0, 0.3618], ["C", 0.6667, 0.1667, 0.3618], ["C", 0.8333, 0.5, 0.3618], ["C", 0.0, 0.8333, 0.3618], ["C", 0.0, 0.3333, 0.3618], ["H", 0.1667, 0.6667, 0.3386], ["H", 0.3333, 0.0, 0.3386], ["H", 0.1667, 0.1667, 0.3386], ["H", 0.3333, 0.5, 0.3386], ["H", 0.5, 0.8333, 0.3386], ["H", 0.5, 0.3333, 0.3386], ["H", 0.6667, 0.6667, 0.3386], ["H", 0.8333, 0.0, 0.3386], ["H", 0.6667, 0.1667, 0.3386], ["H", 0.8333, 0.5, 0.3386], ["H", 0.0, 0.8333, 0.3386], ["H", 0.0, 0.3333, 0.3386], ["Si", 0.997, 0.5037, 0.9997], ["Si", 0.1649, 0.8324, 0.0015], ["Si", 0.0012, 0.9985, 0.0003], ["Si", 0.1671, 0.3321, 0.0001], ["Si", 0.3313, 0.6664, 0.0002], ["Si", 0.3328, 0.1674, 0.0015], ["Si", 0.4978, 0.4983, 0.0009], ["Si", 0.6626, 0.8302, 0.0001], ["Si", 0.4991, 0.9967, 0.9994], ["Si", 0.6646, 0.3321, 0.9983], ["Si", 0.8309, 0.6648, 0.0003], ["Si", 0.8303, 0.1608, 0.9985], ["C", 0.1653, 0.6661, 0.0138], ["C", 0.3332, 0.9995, 0.0133], ["C", 0.1654, 0.1661, 0.0144], ["C", 0.3315, 0.4999, 0.0138], ["C", 0.4981, 0.8317, 0.0141], ["C", 0.4993, 0.3323, 0.0139], ["C", 0.6654, 0.6658, 0.0135], ["C", 0.8324, 0.9968, 0.0129], ["C", 0.6657, 0.165, 0.0123], ["C", 0.8305, 0.4984, 0.0136], ["C", 0.998, 0.8309, 0.0139], ["C", 0.9977, 0.333, 0.0113], ["Si", 0.1664, 0.6664, 0.0547], ["Si", 0.3337, 0.9999, 0.0545], ["Si", 0.1664, 0.1667, 0.0548], ["Si", 0.3331, 0.5001, 0.0546], ["Si", 0.4997, 0.8331, 0.0546], ["Si", 0.5001, 0.3332, 0.0546], ["Si", 0.6665, 0.6666, 0.0545], ["Si", 0.833, 0.9992, 0.0542], ["Si", 0.6665, 0.1664, 0.0538], ["Si", 0.8326, 0.4994, 0.0544], ["Si", 0.9993, 0.8326, 0.0547], ["Si", 0.9992, 0.3332, 0.0537], ["C", 0.1667, 0.5, 0.0681], ["C", 0.3333, 0.8333, 0.0681], ["C", 0.1667, 1.0, 0.0681], ["C", 0.3333, 0.3333, 0.0681], ["C", 0.5, 0.6667, 0.0681], ["C", 0.5, 0.1667, 0.0681], ["C", 0.6667, 0.5, 0.0681], ["C", 0.8333, 0.8333, 0.0681], ["C", 0.6667, 1.0, 0.0681], ["C", 0.8333, 0.3333, 0.0681], ["C", 0.0, 0.6667, 0.0681], ["C", 0.0, 0.1667, 0.0681], ["Si", 0.1667, 0.5, 0.1091], ["Si", 0.3333, 0.8333, 0.1091], ["Si", 0.1667, 1.0, 0.1091], ["Si", 0.3333, 0.3333, 0.1091], ["Si", 0.5, 0.6667, 0.1091], ["Si", 0.5, 0.1667, 0.1091], ["Si", 0.6667, 0.5, 0.1091], ["Si", 0.8333, 0.8333, 0.1091], ["Si", 0.6667, 1.0, 0.1091], ["Si", 0.8333, 0.3333, 0.1091], ["Si", 0.0, 0.6667, 0.1091], ["Si", 0.0, 0.1667, 0.1091], ["C", 0.1667, 0.6667, 0.1227], ["C", 0.3333, 0.0, 0.1227], ["C", 0.1667, 0.1667, 0.1227], ["C", 0.3333, 0.5, 0.1227], ["C", 0.5, 0.8333, 0.1227], ["C", 0.5, 0.3333, 0.1227], ["C", 0.6667, 0.6667, 0.1227], ["C", 0.8333, 0.0, 0.1227], ["C", 0.6667, 0.1667, 0.1227], ["C", 0.8333, 0.5, 0.1227], ["C", 0.0, 0.8333, 0.1227], ["C", 0.0, 0.3333, 0.1227], ["Si", 0.1667, 0.6667, 0.1636], ["Si", 0.3333, 0.0, 0.1636], ["Si", 0.1667, 0.1667, 0.1636], ["Si", 0.3333, 0.5, 0.1636], ["Si", 0.5, 0.8333, 0.1636], ["Si", 0.5, 0.3333, 0.1636], ["Si", 0.6667, 0.6667, 0.1636], ["Si", 0.8333, 0.0, 0.1636], ["Si", 0.6667, 0.1667, 0.1636], ["Si", 0.8333, 0.5, 0.1636], ["Si", 0.0, 0.8333, 0.1636], ["Si", 0.0, 0.3333, 0.1636], ["C", 1.0, 0.5, 0.1771], ["C", 0.1667, 0.8333, 0.1771], ["C", 0.0, 0.0, 0.1771], ["C", 0.1667, 0.3333, 0.1771], ["C", 0.3333, 0.6667, 0.1771], ["C", 0.3333, 0.1667, 0.1771], ["C", 0.5, 0.5, 0.1771], ["C", 0.6667, 0.8333, 0.1771], ["C", 0.5, 1.0, 0.1771], ["C", 0.6667, 0.3333, 0.1771], ["C", 0.8333, 0.6667, 0.1771], ["C", 0.8333, 0.1667, 0.1771], ["Si", 1.0, 0.5, 0.2182], ["Si", 0.1667, 0.8333, 0.2182], ["Si", 0.0, 0.0, 0.2182], ["Si", 0.1667, 0.3333, 0.2182], ["Si", 0.3333, 0.6667, 0.2182], ["Si", 0.3333, 0.1667, 0.2182], ["Si", 0.5, 0.5, 0.2182], ["Si", 0.6667, 0.8333, 0.2182], ["Si", 0.5, 1.0, 0.2182], ["Si", 0.6667, 0.3333, 0.2182], ["Si", 0.8333, 0.6667, 0.2182], ["Si", 0.8333, 0.1667, 0.2182], ["C", 0.1667, 0.6667, 0.2318], ["C", 0.3333, 0.0, 0.2318], ["C", 0.1667, 0.1667, 0.2318], ["C", 0.3333, 0.5, 0.2318], ["C", 0.5, 0.8333, 0.2318], ["C", 0.5, 0.3333, 0.2318], ["C", 0.6667, 0.6667, 0.2318], ["C", 0.8333, 0.0, 0.2318], ["C", 0.6667, 0.1667, 0.2318], ["C", 0.8333, 0.5, 0.2318], ["C", 0.0, 0.8333, 0.2318], ["C", 0.0, 0.3333, 0.2318], ["H", 0.1667, 0.6667, 0.255], ["H", 0.3333, 0.0, 0.255], ["H", 0.1667, 0.1667, 0.255], ["H", 0.3333, 0.5, 0.255], ["H", 0.5, 0.8333, 0.255], ["H", 0.5, 0.3333, 0.255], ["H", 0.6667, 0.6667, 0.255], ["H", 0.8333, 0.0, 0.255], ["H", 0.6667, 0.1667, 0.255], ["H", 0.8333, 0.5, 0.255], ["H", 0.0, 0.8333, 0.255], ["H", 0.0, 0.3333, 0.255], ["Ti", 0.6865, 0.0001, 0.9371], ["Ti", 0.1574, 0.8462, 0.889], ["O", 0.9993, 0.5092, 0.6289], ["O", 0.0173, 0.7264, 0.8623], ["Ti", 0.5131, 0.1682, 0.9172], ["O", 0.519, 0.5054, 0.6304], ["O", 0.2413, 0.3867, 0.7816], ["O", 0.3664, 0.7887, 0.7618], ["Ti", 0.9921, 0.6718, 0.9391], ["Ti", 0.1856, 0.6704, 0.7777], ["Ti", 0.9275, 0.3527, 0.7753], ["O", 0.0608, 0.491, 0.8016], ["Ti", 0.9229, 0.1373, 0.7142], ["Sr", 0.2777, 0.2595, 0.8661], ["Ti", 0.661, 0.1765, 0.7071], ["N", 0.5494, 0.9652, 0.8442], ["N", 0.3295, 0.6857, 0.8125], ["O", 0.6251, 0.647, 0.9151], ["Ti", 0.5029, 0.1721, 0.6459], ["O", 0.4142, 0.5015, 0.8384], ["O", 0.6496, 0.8799, 0.7911], ["O", 0.6462, 0.8228, 0.9643], ["O", 0.4038, 0.0099, 0.8052], ["O", 0.4841, 0.8146, 0.9186], ["Sr", 0.4908, 0.6364, 0.7632], ["O", 0.4851, 0.2752, 0.8305], ["O", 0.0113, 0.02, 0.8647], ["O", 0.7059, 0.6043, 0.8529], ["O", 0.1849, 0.16, 0.9177], ["N", 0.6607, 0.3472, 0.9615], ["O", 0.0325, 0.8638, 0.9164], ["O", 0.9631, 0.2206, 0.7536], ["Ti", 0.004, 0.4967, 0.7103], ["O", 0.5159, 0.1186, 0.734], ["O", 0.2656, 0.9757, 0.8594], ["O", 0.6118, 0.9944, 0.69], ["O", 0.8295, 0.1674, 0.628], ["N", 0.497, 0.4997, 0.9635], ["O", 0.9991, 0.5314, 0.9641], ["Ti", 0.6852, 0.8505, 0.7027], ["O", 0.0964, 0.7717, 0.776], ["Ti", 0.3779, 0.1804, 0.7134], ["Sr", 0.5427, 0.2486, 0.7788], ["Sr", 0.0879, 0.9013, 0.8181], ["N", 0.7894, 0.952, 0.7354], ["N", 0.8727, 0.294, 0.7032], ["O", 0.5177, 0.1851, 0.8801], ["Ti", 0.1577, 0.6568, 0.6451], ["O", 0.6568, 0.3261, 0.6276], ["O", 0.3189, 0.6641, 0.6291], ["Ti", 0.5063, 0.66, 0.9382], ["Ti", 0.976, 0.0517, 0.9001], ["O", 0.9845, 0.2188, 0.8965], ["N", 0.5642, 0.2344, 0.6833], ["Ti", 0.3344, 0.347, 0.9399], ["O", 0.4897, 0.3422, 0.9185], ["O", 0.0956, 0.53, 0.7459], ["O", 0.3776, 0.3223, 0.6921], ["Ti", 0.8386, 0.5692, 0.8716], ["Ti", 0.1482, 0.2034, 0.7589], ["Sr", 0.3798, 0.5278, 0.6672], ["Ti", 0.6585, 0.4852, 0.9404], ["O", 0.3267, 0.1686, 0.9654], ["O", 0.5951, 0.5092, 0.7902], ["N", 0.1555, 0.6989, 0.9151], ["O", 0.7777, 0.9483, 0.91], ["N", 0.0125, 0.0336, 0.7802], ["O", 0.8347, 0.6858, 0.6291], ["Ti", 0.4567, 0.0705, 0.8442], ["O", 0.8234, 0.1824, 0.7981], ["O", 0.6641, 0.1306, 0.9172], ["O", 0.1639, 0.8346, 0.9651], ["O", 0.249, 0.0044, 0.7001], ["N", 0.6741, 0.8522, 0.6318], ["O", 0.1804, 0.3422, 0.6313], ["Ti", 0.8348, 0.0309, 0.7758], ["O", 0.8219, 0.1373, 0.9632], ["O", 0.8377, 0.5515, 0.9141], ["O", 0.995, 0.9836, 0.6286], ["O", 0.3269, 0.2084, 0.7518], ["Sr", 0.7221, 0.5047, 0.6682], ["N", 0.5232, 0.0181, 0.6318], ["Ti", 0.1767, 0.0162, 0.9421], ["O", 0.7918, 0.375, 0.7611], ["Sr", 0.3637, 0.8492, 0.7131], ["O", 0.9198, 0.5983, 0.7064], ["N", 0.3249, 0.9872, 0.9192], ["O", 0.0241, 0.9984, 0.9653], ["Sr", 0.8629, 0.2134, 0.8505], ["O", 0.8484, 0.018, 0.6759], ["Sr", 0.9953, 0.8523, 0.7307], ["Ti", 0.2289, 0.4709, 0.8163], ["O", 0.1702, 0.6147, 0.6831], ["O", 0.8289, 0.418, 0.8578], ["Sr", 0.1539, 0.1521, 0.6634], ["O", 0.3331, 0.4861, 0.9183], ["N", 0.0956, 0.1508, 0.718], ["O", 0.1812, 0.3324, 0.9648], ["O", 0.3399, 0.162, 0.6288], ["Sr", 0.074, 0.4189, 0.927], ["Ti", 0.3337, 0.8264, 0.9373], ["Ti", 0.829, 0.8382, 0.6501], ["O", 0.3296, 0.6729, 0.9645], ["Sr", 0.5743, 0.7537, 0.869], ["O", 0.5003, 0.7088, 0.7104], ["Ti", 0.4769, 0.8758, 0.8058], ["Ti", 0.5609, 0.4723, 0.827], ["N", 0.7763, 0.7535, 0.6861], ["Ti", 0.6946, 0.0208, 0.6496], ["O", 0.1664, 0.8199, 0.6298], ["O", 0.8309, 0.6607, 0.9643], ["O", 0.1265, 0.3418, 0.8429], ["O", 0.495, 0.9814, 0.9638]]}, "definitions": "The barrier for holes is the channel's valence edge less the insulator's, and that for electrons is the insulator's conduction edge less the channel's. By our own rule, the glass's valence edge passes over one filled level for every 20 anions, which in oxides usually puts it 0.2 to 0.7 eV under the highest, and with nitrogen can put it further. Its conduction edge passes over up to as many empty levels that are spread over fewer than ten atoms.", "run_times": ["r²SCAN and HSE06 on the channel's crystal (8 atoms): 8 s on 16 vCPUs (Intel Xeon).", "melt, quench and vibrations of the glass with PET-MAD, 6 runs (102 atoms): 1,636 to 1,842 s each on 4 vCPUs (AMD EPYC).", "r²SCAN relaxation of the glass in the DFT code, 6 runs (102 atoms): 152 to 692 s each on 16 vCPUs (AMD EPYC, Intel Xeon).", "levels of the glass in the DFT code, once with HSE06 and twice with dielectric-dependent PBE0, 6 runs (102 atoms): 375 to 669 s each on 16 vCPUs (Intel Xeon).", "melt and quench of the insulator on the channel with PET-MAD, 10 runs (281 atoms): 1,233 to 2,043 s each on 16 vCPUs (AMD EPYC).", "r²SCAN relaxation of the stack in the DFT code, 10 runs (377 atoms): 285 to 644 s each on 16 vCPUs (AMD EPYC, Intel Xeon)."]}